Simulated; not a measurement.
{"fragment": "SiH2I", "formula": "SiH2I", "face": "NiSi(111)", "about": "Part of a network of reactions for the thermal atomic layer deposition of NiSi on itself. The slab was cut from the crystal at rev-vdW-DF2's lattice (a = 5.156, b = 3.364, c = 5.600 Å), and is 8.2 Å thick, with its lowest 57% of atoms held and Ni and Si outermost. In rev-vdW-DF2 it had the lowest surface energy, by only 1 to 3%, of 39 endings of 9 low-index faces that aren't polar, each in its smallest cell, at chemical potentials midway between those of the film's equilibria with its two neighbouring solids. In rev-vdW-DF2's tests of this slab with Cl, CO and an adatom, a finer k-mesh than the energies' moved an energy of adsorption by up to 0.01 eV (0.8%), a wider cell (where the site was the same) by 0.009 eV (0.7%), and more held layers by 0.03 eV (2.3%), where the percentages are of those energies' mean size.", "method": "Plane-wave PAW DFT. rev-vdW-DF2 made the structures and vibrations, from starts that learned potentials proposed, and r²SCAN+rVV10, optB88-vdW and RPBE are single points on those structures. optB88-vdW is close kin to rev-vdW-DF2, so their agreement shows little, and RPBE has no dispersion, so it binds large fragments too weakly. A star marks what is adsorbed. Each fragment is alone in its cell on a clean face, where a film that grows is crowded and rough. Energies are electronic, with no zero-point energy unless they say so. The slab is Ni42Si48, with its lowest 51 atoms held, in a cell of 1.16 nm² by 25 Å, with a dipole correction. Its k-mesh is 2×2 shifted for structures and 3×3 shifted for energies, which are extrapolated from a Gaussian smearing of 0.2 eV. Each energy had a search for lower electronic states. rev-vdW-DF2's also tested for a magnet, and the other methods have spin only where it found one. Free molecules and solids were relaxed in rev-vdW-DF2 too, in cells and meshes of their own, and each method has one cutoff for them and the slab. Atoms count as bonded within 1.22 times the sum of their covalent radii plus 0.1 Å, and hollows of different stacking aren't told apart. Wavenumbers are with the slab held still, so by the reduced mass the stretch of a bond to one of its atoms is too low, by up to about half where that atom is much the lighter.", "search": "The learned potential PET-MAD relaxed 40 starts, which were made by docking it at random sites. It then tried 16 changes to the lowest. Another learned potential relaxed 96 more starts. DFT relaxed 5 of the proposed structures.", "known_errors": ["Against 9 binding energies of H, O and small molecules on Ru, Rh and Ir, derived from measurements, the mean absolute error was 0.33 eV (29% of the mean size) in rev-vdW-DF2, 0.49 (43%) in r²SCAN+rVV10, 0.33 (29%) in optB88-vdW and 0.29 (25%) in RPBE. In rev-vdW-DF2, all of them were too strong. RPBE's error is mostly that of NH₃ and two alkanes, which it binds too weakly or not at all. In rev-vdW-DF2, 7 differences between them of over 0.2 eV (0.61 on average) were 25% off, and 100% had the right sign. So rev-vdW-DF2 missed our pass mark (0.2 eV and 25%, with differences under 50% off and 85% right in sign). Trends between faces are barely tested. No measured case had a halogen, a precursor or a large ligand, or was on Mo or a compound.", "A random 75 early fragments were searched again, about three times as hard and from another seed. In rev-vdW-DF2 that found a state over 0.1 eV lower (3% of a mean formation energy) in 6 of them, by at most 0.8 eV. The larger ones among them had had about 50 to 65 starts on PET-MAD, where later ones have 112."], "first_starts_that_became_something_else_on_PET-MAD": {"SiH2* + I*": 6, "SiH* + H* + I*": 1, "SiHI* + H*": 1}, "formation_energy_eV": {"reaction": "SiH4(g) + HI(g) → SiH2I* + 1.5 H2(g)", "rev-vdW-DF2": -1.83, "r²SCAN+rVV10": -1.95, "optB88-vdW": -1.88, "RPBE": -1.16, "range": "0.79 eV, 46% of their mean size (0.12 eV without RPBE)", "signs": "agree"}, "in_rev-vdW-DF2": {"bonded": "Si to 1 Si", "bonds_to_the_slab_Å": {"Si1–Si(s)": [2.35]}, "own_bonds_Å": {"Si1–H2": 1.49, "Si1–H3": 1.49, "Si1–I4": 2.5}, "bader_charge_e": -0.07, "bader_charges_e": {"Si1": 1.69, "H2": -0.63, "H3": -0.63, "I4": -0.5}, "work_function_eV": {"clean": 4.92, "with_it": 4.92}, "largest_move_of_a_slab_atom_Å": 0.08, "wavenumbers_cm-1": "14 29 61 75 272 328 404 601 688 878 2131 2154", "poses_and_their_eV_above_it_on_the_structures_mesh": [["Si to 1 Si", 0.0], ["Si to 1 Si; I to 1 Ni", 0.14], ["Si to 1 Ni and 1 Si; H to 1 Ni", 0.17]], "structure_Å": "Si1 0.00 0.00 2.31; H2 -1.09 -0.94 2.70; H3 1.21 -0.26 3.14; I4 -0.79 2.29 2.93; Si(s) 0.51 -0.03 0.02"}, "run_times": ["a search for a fragment's poses with the learned potential PET-MAD (94 atoms): 169 s on 16 vCPUs (AMD EPYC).", "relaxations with a learned potential, and not DFT (94 atoms): 12 s on one shared H100.", "rev-vdW-DF2 relaxation of a slab, 6 runs (90 to 94 atoms): 40 to 104 s each on 16 vCPUs (AMD EPYC).", "rev-vdW-DF2 single point on a slab, with a search for lower electronic states, 3 runs (90 to 94 atoms): 27 to 255 s each on 16 vCPUs (AMD EPYC).", "r²SCAN+rVV10 single point on a slab, with a search for lower electronic states, 2 runs (90 to 94 atoms): 126 to 220 s each on 16 vCPUs (AMD EPYC).", "optB88-vdW single point on a slab, with a search for lower electronic states, 2 runs (90 to 94 atoms): 44 to 54 s each on 16 vCPUs (AMD EPYC).", "RPBE single point on a slab, with a search for lower electronic states, 2 runs (90 to 94 atoms): 29 to 52 s each on 16 vCPUs (AMD EPYC).", "rev-vdW-DF2 force constants of an adsorbate by finite differences in the DFT code (94 atoms): 368 s on 16 vCPUs (AMD EPYC)."]}